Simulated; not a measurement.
{"formula": "TiNb3O6", "space_group": "R-3", "property": "band gap", "method": {"name": "HSE06, without phonons or spin–orbit coupling, but for the values that name the coupling", "program": "dft", "known_error": "In our tests on 150 semiconductors to which it gave 1 to 4 eV, HSE06 missed the measured gap by 0.3 eV on average, and was up to about 1 eV too narrow in ionic ones."}, "notes": ["HSE06's band edges were sought on its k-mesh, at points where the ground state's bands lie at or near their edges, and where its own levels pointed to a narrower gap. So a place that symmetry doesn't fix is usually taken from those bands, and is only rough.", "Coordinates of k are in the reciprocal axes of the conventional cell."], "values": {"band_gap_eV": 1.37, "gap_type": "indirect", "valence_top_at": "near k = (0, 0, 0.75)", "conduction_bottom_at": "zone-boundary point k = (0, 0.5, 1)", "least_direct_gap_eV": 1.54, "least_direct_gap_at": "zone-boundary point k = (0, 0, 1.5)", "band_gap_with_spin_orbit_eV": 1.37}, "structure": {"cell": {"a": 7.933, "c": 14.421}, "sites": [["Ti", "6c", 0, 0, 0.2266], ["Nb", "18f", 0.0215, 0.2169, 0.4223], ["O", "18f", 0.0271, 0.2063, 0.6732], ["O", "18f", 0.0768, 0.2377, 0.1666]], "relaxed_in": "r²SCAN+U (U = 1.4 eV on Ti)", "starting_structure": "a calculated one from the Materials Project"}, "ground_state": {"method": "r²SCAN+U", "program": "dft", "energy_above_hull_meV_per_atom": 0, "band_gap_eV": 0.76, "magnetic_order": "none"}, "notes_on_the_results": {"notes": ["Spin–orbit coupling doesn't change the gap in r²SCAN on this structure, and so is taken not to change HSE06's."]}, "run_times": {"this_property": ["HSE06 single point (20 atoms, 4×4×4 k-mesh): 40 s on 16 vCPUs (AMD EPYC).", "r²SCAN single point (20 atoms, 50 k-points): 9 s on 4 vCPUs (AMD EPYC).", "r²SCAN single point (20 atoms, 162 k-points): 4 s on 16 vCPUs (AMD EPYC).", "r²SCAN single point with band energies, 2 runs (20 atoms, 80 k-points): 5 s (bands at 34 k-points) and 16 s (bands at 104 k-points) on 16 vCPUs.", "r²SCAN+SOC single point with band energies (20 atoms, 4×4×4 k-mesh, with a search for the band edges): 4.0 min on 16 vCPUs (AMD EPYC).", "Together these used 83 vCPU-minutes.", "Of these, the runs added for a hybrid functional used 11 vCPU-minutes.", "Of these, the runs added for a study of the band edges with spin–orbit coupling used 72 vCPU-minutes."]}}